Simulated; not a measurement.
{"formula": "Cu3Sn3S8", "space_group": "R-3m", "property": "relaxed structure and formation energy", "method": {"name": "r²SCAN", "program": "dft", "known_error": "On compounds other than oxides and halides in our tests, it missed measured formation enthalpies by 0.06 eV per atom and volumes by 1.6% on average. Its competing phases and elements may have used any of our builds. Put on one zero, their energies agreed within 0.13 meV per atom in nine of ten, but about one magnetic run in fifty ended in another state."}, "notes": ["A learned potential took the relaxation's first steps, and DFT finished it. No distortion of lower symmetry was looked for, except any that an order of spins or orbitals brings, so the crystal may be unstable against one.", "The values with spin–orbit coupling rest on a further run, with no atom moved and the spins started along c. All the others leave it out.", "The hull is built from a list of measured and predicted phases of these elements, in the same method. Most of those were relaxed by a learned potential and then loosely by DFT, which in a few left the potential's cell as it was.", "In our tests the cohesive energies of 22 transition metals missed by 0.4 eV per atom on average, and a compound carries its elements' errors in proportion.", "A label such as Cu1 counts that element's sites, in the structure's order.", "The formation energy is relative to fcc Cu, grey Sn and orthorhombic S₈.", "Our list of phases has no other structure of this formula, so none was compared.", "r²SCAN can give a metal moments that are too large, or that the real one lacks, and can choose the wrong order."], "caution": "Some of these results are doubtful; see the notes after them.", "structure": {"cell": {"a": 7.354, "c": 17.724}, "sites": [["Cu", "3a", 0, 0, 0], ["Cu", "6c", 0, 0, 0.3881], ["Sn", "9d", 0.5, 0, 0.5], ["S", "6c", 0, 0, 0.2516], ["S", "18h", 0.1583, 0.8417, 0.0821]], "relaxed_in": "r²SCAN", "before_relaxation": {"source": "a calculated one from the Alexandria database", "space_group": "R-3m", "cell": {"a": 7.41, "c": 17.899}, "sites": [["Cu", "3a", 0, 0, 0], ["Cu", "6c", 0, 0, 0.3883], ["Sn", "9d", 0.5, 0, 0.5], ["S", "6c", 0, 0, 0.2518], ["S", "18h", 0.158, 0.842, 0.0816]]}}, "values": {"formation_energy_eV_per_atom": -0.432, "energy_above_hull_meV_per_atom": 28, "cohesive_energy_eV_per_atom": 3.65, "band_gap_eV": 0.0, "states_at_fermi_level_per_eV_per_atom": 0.25, "unenhanced_sommerfeld_coefficient_mJ_per_K2_per_mol_of_atoms": 0.6, "density_g_per_cm3": 4.82, "volume_Å3_per_atom": 19.77, "magnetic_order": "ferromagnetic", "kind_of_order_is_decided_in_this_method": true, "net_moment_μB_per_formula_unit": 1.0, "formation_energy_with_spin_orbit_eV_per_atom": -0.428, "band_gap_with_spin_orbit_eV": 0.0, "states_at_fermi_level_with_spin_orbit_per_eV_per_atom": 0.26, "dimensions_of_bonding": 3, "is_polar": false, "nearest_neighbours_Å": {"Cu–S": 2.28, "Sn–S": 2.56}, "neighbours": {"Cu1": "6 S at 2.49 Å [CuS₆ octahedron]", "Cu2": "4 S (3 at 2.28 and 1 at 2.42 Å) [CuS₄ tetrahedron, angles 102 to 116°]", "Sn": "6 S (4 at 2.56 and 2 at 2.60 Å) [SnS₆ octahedron, angles 86 to 94°]", "S1": "1 Cu at 2.42 Å and 3 Sn at 2.60 Å", "S2": "2 Cu at 2.28 and 2.49 Å and 2 Sn at 2.56 Å"}, "shortest_distances_of_other_pairs_Å": {"Cu–Sn": 3.64, "Sn–Sn": 3.68, "Cu–Cu": 3.97}, "lowest_mixture_of_other_formulas": [{"formula": "Cu3SnS4", "space_group": "I-42m", "share_of_atoms": 0.571, "formation_energy_eV_per_atom": -0.435, "structure_is_from": "Alexandria"}, {"formula": "SnS2", "space_group": "P-3m1", "share_of_atoms": 0.429, "formation_energy_eV_per_atom": -0.492, "structure_is_from": "the Materials Project"}], "energy_above_that_mixture_meV_per_atom": 28}, "notes_on_the_results": {"notes": ["The states at the Fermi level are averaged over about 0.1 eV. Its bands overlap so little that this average may be what gives it most of them, so they and the Sommerfeld coefficient are only rough.", "Through its 6 S, Cu1 shares edges with 6 Sn, and corners with 6 Cu (Cu–S–Cu 132°). Through its 4 S, Cu2 shares corners with 3 Cu (Cu–S–Cu 132°) and 9 Sn. Through its 6 S, Sn shares edges with 2 Cu and 4 Sn, and corners with 6 Cu.", "The relaxed crystal is itself among the listed phases, one from Alexandria.", "The Cu ions lie on a symmetry axis and, by a rough count from the net moment, may have their d level partly filled. Uniform strains that split it led to no clearly lower state, but no run started from a Jahn–Teller distortion that alternates from ion to ion. So r²SCAN could have missed a gap that needs such a distortion, or an order of the orbitals or charges.", "It has no gap, as the valence and conduction bands overlap, by at least 0.13 eV.", "With spin–orbit coupling it has no gap, as the valence and conduction bands, of both spins together, overlap by at least 0.13 eV. Without it there is none, as they overlap by at least 0.13 eV. The two overlaps come from different k-points, so a change in them needn't all be the coupling's."]}, "run_times": {"relaxation_and_ground_state": ["The learned potential PET-MAD, first guess at the structure, which DFT may not use (14 atoms): 14 s on 4 vCPUs (AMD EPYC).", "r²SCAN single point, 7 runs (14 atoms): from 10 s (5×5×5 k-mesh, light settings) to 18 s (50 k-points, spin-polarised, light settings) on 4 vCPUs (AMD EPYC), summing to 1.7 min.", "r²SCAN single point, 9 runs (spin-polarised): from 10 s (14 atoms, 196 k-points, light settings) to 89 s (56 atoms, 100 k-points) on 16 vCPUs (AMD EPYC), summing to 4.1 min.", "r²SCAN relaxation (14 atoms, 5×5×5 k-mesh, spin-polarised, 6 steps): 24 s on 16 vCPUs (Intel Xeon).", "r²SCAN single point with band energies, 6 runs (14 atoms, 400 k-points, spin-polarised): from 18 s (bands at 15 k-points) to 49 s (bands at 290 k-points) on 16 vCPUs (AMD EPYC), summing to 2.5 min.", "r²SCAN single point with density of states (14 atoms, 4×4×4 k-mesh, 8×8×8 k-mesh for the density of states, spin-polarised): 20 s on 16 vCPUs (Intel Xeon).", "r²SCAN+SOC single point with density of states (14 atoms, 4×4×4 k-mesh, 8×8×8 k-mesh for the density of states): 32 s on 16 vCPUs (AMD EPYC).", "r²SCAN+SOC single point with band energies (14 atoms, 4×4×4 k-mesh, bands at 17 k-points): 20 s on 16 vCPUs (AMD EPYC).", "Together these used 2.3 vCPU-hours."]}}